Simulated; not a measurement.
{"formula": "Ti2Co3In", "space_group": "P-3m1", "property": "orbital make-up of the electronic states", "method": {"name": "r²SCAN, with Löwdin's projections of the states", "program": "our DFT code", "known_error": "In our tests on 61 crystals, our DFT code and VASP agreed within 0.05 eV on a centre and 1 point on a share nine times in ten, but another choice of orbitals often changes a share by 10 to 60% of itself, and typically moves a centre by 0.1 eV, or by 0.3 for an early metal's d and 0.7 for a metal's p."}, "notes": ["Our DFT code projects the states on free atoms' orbitals, made orthogonal by Löwdin's method, and our own script averages over energy, so counts and shares are approximate.", "A shell's centre is the mean energy of the middle 80% of its filled states, over all its element's atoms, and its marks are the means around their 10% and 90% points. Its count includes its share of the bonds, so a formally empty shell has one too.", "Energies are from the Fermi level, and states are counted down to −12 eV, or −17 for Ti 3d, In 5s and In 5p. A shell may have gaps between its marks, so its centre is a mean and needn't be a level. Weight in a distant band can pull a mark far out, and the centre too.", "Densities of states are of both spins, and are converged to about 5%, except beside narrow peaks and in dips. Those at the Fermi level are averaged over about 0.1 eV, so beside a steep edge they take in its tail.", "The rest of the states lies in shells that aren't named, such as most elements' outer s, or in no orbital, as between the atoms. Most metals' empty p shells aren't projected on, so their neighbours' counts and shares take in part of that weight.", "These states are calculated without spin–orbit coupling, which would split In 5p.", "The remaining notes are on the crystal's structure and ground state.", "r²SCAN puts the magnetic metals Cr, Fe and Co too low in energy beside many of their compounds, so one that has been made can seem unstable, most of all where that element is among its competing phases.", "r²SCAN can give a metal moments that are too large, or that the real one lacks, and can choose the wrong order."], "caution": "The crystal's structure or ground state is in some doubt; see the notes after the results.", "structure": {"cell": {"a": 4.252, "c": 10.496}, "sites": [["Ti", "1a", 0, 0, 0], ["Ti", "1b", 0, 0, 0.5], ["Ti", "2d", "1/3", "2/3", 0.1697], ["Co", "2c", 0, 0, 0.237], ["Co", "2d", "1/3", "2/3", 0.418], ["Co", "2d", "1/3", "2/3", 0.9262], ["In", "2d", "1/3", "2/3", 0.6684]], "relaxed_in": "r²SCAN", "starting_structure": "a guess, made by putting other elements into another crystal's structure, and relaxing or resizing it with learned potentials"}, "values": {"filled_shells": {"Ti 3d": {"electrons_per_atom": 2.9, "centre_eV": -2.13, "lower_mark_eV": -4.1, "upper_mark_eV": -0.6}, "Co 3d": {"electrons_per_atom": 7.9, "centre_eV": -2.04, "lower_mark_eV": -3.5, "upper_mark_eV": -0.8}, "In 5s": {"electrons_per_atom": 1.2, "centre_eV": -6.76, "lower_mark_eV": -8.5, "upper_mark_eV": -3.0}, "In 5p": {"electrons_per_atom": 2.8, "centre_eV": -3.21, "lower_mark_eV": -5.6, "upper_mark_eV": -0.7}}, "states_at_the_fermi_level_per_eV_per_atom": 0.35, "mean_states_per_eV_per_atom_in_ranges_from_the_fermi_level": {"−1.5 to 0 eV": 1.11, "−0.3 to 0 eV": 0.43, "0 to 0.3 eV": 0.28, "0 to 1.5 eV": 0.75}, "shares_at_the_fermi_level_percent": {"Ti 3d": 44, "Co 3d": 30, "In 5p": 14, "In 5s": 1, "the rest": 12}, "states_at_the_fermi_level_per_eV_per_atom_of_its_element": {"Ti 3d": 0.46, "Co 3d": 0.21, "In 5s": 0.013, "In 5p": 0.29}}, "ground_state": {"method": "r²SCAN", "program": "our DFT code", "energy_above_hull_meV_per_atom": 12, "magnetic_order": "ferromagnetic", "kind_of_order_is_decided_in_this_method": false}, "notes_on_the_results": {"notes": ["Within 1.5 eV of the Fermi level the density of states, per eV and atom and averaged over about 0.1 eV, is highest (2.03) at the upper end of that range. Within 1.5 eV of the Fermi level it is lowest (0.25) at +0.25 eV.", "The remaining notes are on the crystal's structure and ground state.", "Learned potentials relaxed some other structures of this formula and put them higher, and DFT didn't calculate them, so one may still be lower.", "The magnetic order is undecided, since the lowest states are too close to rank with confidence."]}, "run_times": {"this_property": ["Our DFT code, r²SCAN single point with density of states (12 atoms, 400 k-points, 2,268-point k-mesh for the density of states, spin-polarised): 67 s on 16 vCPUs (AMD EPYC)."]}}